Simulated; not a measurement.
{"formula": "Y6NiSn2", "space_group": "P-62m", "property": "electric field gradients and quadrupole couplings", "method": {"name": "r²SCAN", "program": "our DFT code", "known_error": "In our tests on 74 crystals, none a known magnet or with a U, 83 quadrupole couplings lay typically 10% from the measured ones, but small ones can be far off, and in four salts with nearly degenerate d orbitals Fe's Mössbauer splittings were mostly 1.6 to 3 times too large."}, "notes": ["The gradients are for atoms at rest. Vzz is the tensor's principal value of largest size. A coupling is the size of eQVzz/h, for the isotope's tabulated quadrupole moment Q (Stone, IAEA, INDC(NDS)-0833, 2021). A site's number counts its element's sites in the structure's order.", "Spin–orbit coupling is left out, which can move the gradients at and beside Sn. In our tests it moved some heavy elements' by next to nothing, and Bi's in Bi₂Se₃ by over half.", "The gradient at Ni is less sure than the known error says. In our repeats of gradients over 0.3 × 10²¹ V/m² that passed our other checks, our DFT code's and VASP's sizes differed by over a quarter at 17 of 48 sites of Ni and 12 of 44 of Ir, against 4% of all others.", "The gradients are those of the magnetic state, whose order, uneven filling of the orbitals or slight distortion can give a site a gradient or an asymmetry that the structure's symmetry forbids. Where it makes a site's atoms differ, the largest is given. An NQR line leaves out the hyperfine field of that order, which would split it.", "The remaining notes are on the crystal's structure and ground state.", "r²SCAN can give a metal moments that are too large, or that the real one lacks, and can choose the wrong order."], "caution": "Some of these results are doubtful; see the notes after them.", "structure": {"cell": {"a": 8.447, "c": 3.992}, "sites": [["Y", "3f", 0.4048, 0, 0], ["Y", "3g", 0.7606, 0, 0.5], ["Ni", "1a", 0, 0, 0], ["Sn", "2d", "1/3", "2/3", 0.5]], "relaxed_in": "r²SCAN", "starting_structure": "a calculated one from the Alexandria database"}, "values": {"sites": {"Y1": {"Vzz_1e21_V_per_m2": -1.86, "asymmetry": 0.18}, "Y2": {"Vzz_1e21_V_per_m2": 1.38, "asymmetry": 0.0}, "Ni": {"Vzz_1e21_V_per_m2": 7.21, "asymmetry": 0.0, "Vzz_axis": "along c", "isotope": "61Ni", "quadrupole_coupling_size_MHz": 28.2, "highest_NQR_line_MHz": 14.1}, "Sn": {"Vzz_1e21_V_per_m2": 10.2, "asymmetry": 0.0}}}, "ground_state": {"method": "r²SCAN", "program": "our DFT code", "energy_above_hull_meV_per_atom": 41, "magnetic_order": "ferromagnetic"}, "notes_on_the_results": {"notes": ["By Löwdin's projections, Ni's d orbitals hold 8.84 electrons, and dxy + dx²−y² − (dxz + dyz)/2 − dz² is +0.04, with z along the axis of Vzz. These counts move charge from anions to cations, so they compare only between sites with like neighbours, and to about 0.03 electron. A positive imbalance makes Vzz more positive, but uneven p orbitals, which aren't counted, often outweigh it.", "At Y1, Y2 and Sn, a coarser mesh of k-points may change the gradient by up to a quarter, or by 0.04 × 10²¹ V/m² where it is small."]}, "run_times": {"this_property": ["Our DFT code, r²SCAN single point with electric field gradients, 2 runs (9 atoms, spin-polarised): 74 s (1,024 k-points) and 2.0 min (2,100 k-points) on 16 vCPUs (AMD EPYC).", "Our DFT code, r²SCAN single point (9 atoms, 468 k-points, spin-polarised): 2.7 min on 4 vCPUs (AMD EPYC).", "Together these used 62 vCPU-minutes."]}}